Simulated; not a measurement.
{"formula": "Mg2CuAu4", "space_group": "I4/mmm", "property": "Bader charges", "method": {"name": "r²SCAN, with Bader's analysis of the density", "program": "our DFT code", "known_error": "In our tests on over 100 crystals, our DFT code's and VASP's mean charges of an element differed by 0.01 e in the median, and by about 0.3 e at most, in perchlorates, where our DFT code's match a calculation with all the electrons."}, "notes": ["A Bader charge is not an oxidation state: in a salt it's usually smaller, and in an alloy it also counts how the atoms share the space.", "Our own script averages the atoms' charges, and gives any maximum of the density on a bond between two like atoms of a non-metal or metalloid to those atoms.", "Electrons between the atoms, as in an electride, count as an atom's unless the density has a maximum there.", "The values leave out spin–orbit coupling."], "values": {"mean_charges_e": {"Mg": 1.62, "Cu": 0.04, "Au": -0.82}, "mean_basin_volumes_Å3": {"Mg": 5.7, "Cu": 13.4, "Au": 24.7}}, "structure": {"cell": {"a": 5.674, "c": 7.69}, "sites": [["Mg", "4c", 0, 0.5, 0], ["Cu", "2a", 0, 0, 0], ["Au", "8f", 0.25, 0.25, 0.25]], "relaxed_in": "r²SCAN", "starting_structure": "a calculated one from the Alexandria database"}, "ground_state": {"method": "r²SCAN", "program": "our DFT code", "energy_above_hull_meV_per_atom": 67, "magnetic_order": "none"}, "run_times": {"this_property": ["Our DFT code, r²SCAN single point with Bader charges (7 atoms, 9×9×9 k-mesh): 14 s on 4 vCPUs (AMD EPYC)."]}}